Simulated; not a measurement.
{"formula": "La2NiAu3Al4", "space_group": "P-4m2", "property": "relaxed structure and formation energy", "method": {"name": "r²SCAN", "program": "our DFT code", "known_error": "On alloys and other crystals with few anions or none in our tests, it missed measured formation enthalpies by 0.05 eV per atom and volumes by 1.5% on average. Its competing phases and elements may have used any of our builds. Put on one zero, their energies agreed within 0.13 meV per atom in nine of ten, but about one magnetic run in fifty ended in another state."}, "notes": ["A learned potential took the relaxation's first steps, and DFT finished it. No distortion of lower symmetry was looked for, except any that an order of spins or orbitals brings, so the crystal may be unstable against one.", "The values with spin–orbit coupling rest on a further run, with no atom moved. All the others leave it out. In our tests on six compounds, our DFT code and VASP differed by 0.01 eV per atom on average in the coupling's effect on the formation energy.", "The hull is built from a list of measured and predicted phases of these elements, in the same method. Most of those were relaxed by a learned potential and then loosely by DFT, which in a few left the potential's cell as it was.", "In our tests the cohesive energies of 22 transition metals missed by 0.4 eV per atom on average, and a compound carries its elements' errors in proportion.", "The states at the Fermi level are averaged over about 0.1 eV.", "A label such as Au1 counts that element's sites, in the structure's order.", "The formation energy is relative to double hcp La, ferromagnetic fcc Ni, fcc Au and fcc Al.", "Our list of phases has no other structure of this formula, so none was compared."], "structure": {"cell": {"a": 4.387, "c": 10.441}, "sites": [["La", "2g", 0, 0.5, 0.2439], ["Ni", "1a", 0, 0, 0], ["Au", "1b", 0.5, 0.5, 0], ["Au", "2g", 0, 0.5, 0.6345], ["Al", "1c", 0.5, 0.5, 0.5], ["Al", "1d", 0, 0, 0.5], ["Al", "2g", 0, 0.5, 0.8816]], "relaxed_in": "r²SCAN", "before_relaxation": {"source": "a calculated one from the Alexandria database", "space_group": "P-4m2", "cell": {"a": 4.42, "c": 10.456}, "sites": [["La", "2g", 0, 0.5, 0.242], ["Ni", "1a", 0, 0, 0], ["Au", "1b", 0.5, 0.5, 0], ["Au", "2g", 0, 0.5, 0.6352], ["Al", "1c", 0.5, 0.5, 0.5], ["Al", "1d", 0, 0, 0.5], ["Al", "2g", 0, 0.5, 0.8817]]}}, "values": {"formation_energy_eV_per_atom": -0.746, "energy_above_hull_meV_per_atom": 50, "cohesive_energy_eV_per_atom": 4.46, "band_gap_eV": 0.0, "states_at_fermi_level_per_eV_per_atom": 0.57, "unenhanced_sommerfeld_coefficient_mJ_per_K2_per_mol_of_atoms": 1.35, "density_g_per_cm3": 8.56, "volume_Å3_per_atom": 20.09, "magnetic_order": "none", "formation_energy_with_spin_orbit_eV_per_atom": -0.776, "band_gap_with_spin_orbit_eV": 0.0, "states_at_fermi_level_with_spin_orbit_per_eV_per_atom": 0.56, "dimensions_of_bonding": 3, "is_polar": false, "nearest_neighbours_Å": {"Au–Al": 2.52, "Ni–Al": 2.52, "La–Au": 3.35}, "neighbours": {"La": "6 Au (4 at 3.35 and 2 at 3.36 Å), 2 Ni at 3.36 Å and 8 Al (4 at 3.37 and 4 at 3.46 Å)", "Ni": "4 Al at 2.52 Å, 4 Au at 3.10 Å and 4 La at 3.36 Å", "Au1": "4 Al at 2.52 Å, 4 Ni at 3.10 Å and 4 La at 3.36 Å", "Au2": "5 Al (1 at 2.58 and 4 at 2.60 Å) and 4 La at 3.35 Å", "Al1 and Al2": "4 Au at 2.60 Å, 4 Al at 3.10 Å and 4 La at 3.46 Å [distorted cuboctahedron]", "Al3": "2 Ni at 2.52 Å, 3 Au (2 at 2.52 and 1 at 2.58 Å) and 4 La at 3.37 Å"}, "lowest_mixture_of_other_formulas": [{"formula": "LaAu2Al2", "space_group": "P4/nmm", "share_of_atoms": 0.5, "formation_energy_eV_per_atom": -0.83, "structure_is_by_analogy": true}, {"formula": "LaAuAl", "space_group": "Imm2", "share_of_atoms": 0.3, "formation_energy_eV_per_atom": -0.818, "structure_is_from": "OQMD"}, {"formula": "NiAl", "space_group": "Pm-3m", "share_of_atoms": 0.2, "formation_energy_eV_per_atom": -0.676, "structure_is_from": "the Materials Project"}], "energy_above_that_mixture_meV_per_atom": 50}, "repeats": [{"of": "relaxation and ground state", "report": ["VASP relaxed La₂NiAu₃Al₄ again in r²SCAN, from our DFT code's structure but with its own starting spins, with VASP's own PAW files and energies of the elements. Our DFT code's values are in brackets.", "It has space group P-4m2, with a = 4.379 Å (4.387 Å), c = 10.460 Å (10.441 Å), and no atom shifted by more than 0.005 Å within the cell.", "Formation energy: −0.743 eV per atom (−0.746).", "Volume: 20.05 Å³ per atom (20.09).", "Gap: 0.00 eV (0.00)."], "run_times": {"this_calculation": ["The learned potential PET-OMat, finite-difference Hessian to precondition DFT's relaxation, 3 runs (10 atoms): 8 to 10 s each on 4 vCPUs (AMD EPYC), summing to 27 s."]}}], "notes_on_the_results": {"notes": ["No lower state came from starting with parallel or opposed spins."]}, "run_times": {"relaxation_and_ground_state": ["The learned potential PET-OMat, first guess at the structure, which DFT may not use (10 atoms): 8 s on 4 vCPUs (AMD EPYC).", "Our DFT code, r²SCAN single point, 9 runs (10 atoms): from 10 s (200 k-points, light settings) to 30 s (192 k-points, spin-polarised, light settings) on 4 vCPUs (AMD EPYC), summing to 3.0 min.", "Our DFT code, r²SCAN single point, 3 runs (20 atoms, spin-polarised, light settings): from 18 s (100 k-points) to 29 s (128 k-points) on 16 vCPUs (AMD EPYC), summing to 75 s.", "Our DFT code, r²SCAN relaxation, 2 runs (10 atoms): 13 s (432 k-points, 4 steps) and 14 s (196 k-points, 5 steps) on 16 vCPUs (AMD EPYC).", "Our DFT code, r²SCAN single point with band energies (10 atoms, 256 k-points, bands at 115 k-points): 13 s on 16 vCPUs (AMD EPYC).", "Our DFT code, r²SCAN single point with density of states (10 atoms, 147 k-points, 1,176-point k-mesh for the density of states): 11 s on 16 vCPUs (AMD EPYC).", "Our DFT code, r²SCAN+SOC single point with density of states (10 atoms, 147 k-points, 1,176-point k-mesh for the density of states): 33 s on 16 vCPUs (AMD EPYC).", "Together these used 55 vCPU-minutes."]}}